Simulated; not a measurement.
{"formula": "SrPuH2Cl8", "space_group": "C2/m", "property": "relaxed structure and formation energy", "method": {"name": "r²SCAN+rVV10", "program": "dft", "known_error": "On molecular and organic crystals with hydrogen in our tests, none with a Hubbard U, it put 14 formation energies 0.1 eV per atom below their measured enthalpies, and made volumes 5% too small, on average."}, "notes": ["A learned potential took the relaxation's first steps, and DFT finished it. No distortion of lower symmetry was looked for, except any that an order of spins or orbitals brings, so the crystal may be unstable against one.", "The values with spin–orbit coupling rest on a further run, with no atom moved and the spins started along c. All the others leave it out. With Pa to Cm we haven't tested the coupling's effect on the formation energy against measurement, and it can differ much between functionals and between programs.", "The hull is built from a list of measured and predicted phases of these elements, in the same method. Most of those were relaxed by a learned potential and then loosely by DFT, which in a few left the potential's cell as it was.", "In our tests the cohesive energies of Th to Cm missed by up to 1 eV per atom.", "The density takes Pu's mass number as 244.", "A label such as Cl1 counts that element's sites, in the structure's order.", "Through its 6 Cl, Sr shares edges with 2 Pu. Through its 6 Cl, Pu shares edges with 2 Sr.", "Our list of phases has no other structure of this formula, so none was compared.", "A partly filled 5f shell has several states in r²SCAN, and a calculation can end in one that is up to 0.1 eV per atom above the lowest, with another gap and another ranking of the magnetic orders.", "The moments on plutonium are the spins alone, without the orbital moment, which opposes the spin and is usually as large or larger. The real moments on plutonium, and their order, may be quite different, or they may vanish.", "Plutonium has no stable isotope, so this crystal is radioactive.", "r²SCAN+rVV10 can choose the wrong magnetic order, or give one to a crystal that really has none."], "caution": "Some of these results are doubtful; see the notes after them.", "values": {"formation_energy_eV_per_atom": -1.785, "energy_above_hull_meV_per_atom": 55, "cohesive_energy_eV_per_atom": 3.52, "band_gap_eV": 1.19, "gap_is_direct": false, "least_direct_gap_eV": 1.22, "density_g_per_cm3": 3.17, "volume_Å3_per_atom": 26.96, "magnetic_order": "ferromagnetic", "kind_of_order_is_decided_in_this_method": false, "net_moment_μB_per_formula_unit": 4.0, "formation_energy_with_spin_orbit_eV_per_atom": -1.795, "band_gap_with_spin_orbit_eV": 1.17, "dimensions_of_bonding": 1, "is_polar": false, "nearest_neighbours_Å": {"H–Cl": 1.34, "Pu–Cl": 2.57, "Sr–Cl": 2.86}, "neighbours": {"Sr": "6 Cl (4 at 2.86 and 2 at 3.02 Å) [SrCl₆ octahedron, angles 77 to 103°]", "Pu": "6 Cl (2 at 2.57 and 4 at 2.63 Å) [PuCl₆ octahedron, angles 85 to 95°]", "H": "1 Cl at 1.34 Å, facing 1 Cl at 2.05 Å (Cl–H···Cl 178°)", "Cl1": "1 H at 2.05 Å (bonded to another atom) and 1 Pu at 2.57 Å", "Cl2": "1 H at 1.34 Å and 1 Sr at 3.02 Å", "Cl3": "1 Pu at 2.63 Å and 1 Sr at 2.86 Å"}, "lowest_mixture_of_other_formulas": [{"formula": "PuCl4", "space_group": "C2/c", "share_of_atoms": 0.417, "formation_energy_eV_per_atom": -2.151, "structure_is_by_analogy": true}, {"formula": "HCl", "space_group": "Cmc2_1", "share_of_atoms": 0.333, "formation_energy_eV_per_atom": -0.632, "structure_is_from": "the Materials Project"}, {"formula": "SrCl2", "space_group": "Pnma", "share_of_atoms": 0.25, "formation_energy_eV_per_atom": -2.932, "structure_is_by_analogy": true}], "energy_above_that_mixture_meV_per_atom": 55}, "structure": {"cell": {"a": 10.466, "b": 7.406, "c": 8.364, "beta": 93.69}, "sites": [["Sr", "2a", 0, 0, 0], ["Pu", "2c", 0, 0, 0.5], ["H", "4i", 0.2706, 0, 0.793], ["Cl", "4i", 0.2448, 0, 0.5477], ["Cl", "4i", 0.2835, 0, 0.9531], ["Cl", "8j", 0.0007, 0.2393, 0.7317]], "relaxed_in": "r²SCAN+rVV10", "before_relaxation": {"source": "a calculated one from the Alexandria database", "space_group": "P-1", "cell": {"a": 6.819, "b": 7.169, "c": 8.37, "alpha": 91.57, "beta": 90.18, "gamma": 90.44}, "sites": [["Sr", "1a", 0, 0, 0], ["Pu", "1b", 0, 0, 0.5], ["H", "2i", 0.2491, 0.6854, 0.2162], ["Cl", "2i", 0.1922, 0.174, 0.2761], ["Cl", "2i", 0.2228, 0.7148, 0.4528], ["Cl", "2i", 0.2303, 0.1249, 0.7322], ["Cl", "2i", 0.2617, 0.671, 0.0557]]}}, "notes_on_the_results": {"notes": ["The lowest orders that were compared lie within 1 meV per magnetic atom of each other, so in this method the crystal would order only below about 10 K, if at all, unless other pairs of spins couple more strongly.", "The crystal's relaxation moved far from the starting structure.", "The crystal's relaxation began in space group P-1 with 12 atoms in the primitive cell, and ended within 0.03 Å of the higher symmetry of space group C2/m.", "The strongest bonds, judged by their lengths, form chains, and the shortest contact between those is H–Cl at 3.15 Å. Between atoms other than H it is Cl–Cl at 3.57 Å.", "The formation energy is relative to fcc Sr (ferromagnetic in r²SCAN+rVV10, unlike the real metal; the moments lower that metal by about 8 meV per Sr atom), distorted δ-Pu (not its usual form, antiferromagnetic in r²SCAN+rVV10, unlike the real metal), H₂ molecules and Cl₂ molecules.", "The SrCl₂ in the mixture lies 9 meV per atom below a measured form, which is in space group Fm-3m (COD 1541509).", "The magnetic order is undecided, since the lowest states are too close to rank with confidence.", "The gap depends on the order: in r²SCAN+rVV10 and on the same k-points, another state, with opposed spins and no net moment, has a gap that is 0.05 eV wider.", "The band gap is indirect, from Γ to the zone-boundary point k = (0, 0, 0.5). Both edges of the gap belong to the majority spin. The least direct gap within one spin lies at Γ. r²SCAN puts the filled 5f levels of plutonium too high and the empty ones too low, so the real gap may be much wider than r²SCAN's, as it was by 1.5 to 2 eV in our tests of three dioxides. Here k is in the reciprocal axes of the conventional cell."]}, "run_times": {"relaxation_and_ground_state": ["The learned potential PET-OMat, first guess at the structure, which DFT may not use (12 atoms): 9 s on 4 vCPUs (AMD EPYC).", "r²SCAN+rVV10 single point, 13 runs (spin-polarised): from 18 s (12 atoms, 3×3×3 k-mesh, light settings) to 5.2 min (24 atoms, 24 k-points, light settings) on 16 vCPUs, summing to 17 min.", "r²SCAN+rVV10 single point, 5 runs (12 atoms, 24 k-points, spin-polarised, light settings): 1.7 to 1.8 min each on 4 vCPUs (Intel Xeon), summing to 9.0 min.", "r²SCAN+rVV10 relaxation, 5 runs (spin-polarised): from 66 s (12 atoms, 144 k-points, 2 steps) to 10 min (12 atoms, 24 k-points, 30 steps) on 16 vCPUs, summing to 18 min.", "r²SCAN+rVV10 single point with band energies, 3 runs (12 atoms, spin-polarised): from 25 s (3×3×3 k-mesh, bands at 19 k-points) to 86 s (144 k-points, bands at 131 k-points) on 16 vCPUs, summing to 2.6 min.", "r²SCAN+rVV10+SOC single point with band energies (12 atoms, 3×3×3 k-mesh, bands at 19 k-points): 84 s on 16 vCPUs (AMD EPYC).", "Together these used 11 vCPU-hours."]}}